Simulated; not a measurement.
{"what": "The passage of one Cr atom through monolayer 1H-MoSe₂ with one Mo vacancy.", "series": ["Metals through monolayer 1H-MoSe₂ with one Mo vacancy (the metal changes)", "Cr through openings in monolayer 1H-MoSe₂ (the opening changes)", "Cr through sheets with one metal vacancy (the sheet changes)"], "method": "Plane-wave PAW DFT in our DFT code, with a smooth cutoff about 480 eV, Gaussian smearing of 0.01 eV, a dipole correction and a search for lower electronic states at each minimum and top. Structures, and every value that names no other method, are from r²SCAN+rVV10 on Γ alone, at its own lattice constant. The values of HSE06+rVV10, rev-vdW-DF2, RPBE are single points at those structures, and not their own minima or saddles. HSE06's rVV10 has our DFT code's own fitted damping. RPBE has no dispersion. Each value under energies includes the change that r²SCAN+rVV10 gave on a Γ-centred 3×3 k-mesh. The periodic cell is neutral, with one guest, and the sheet free-standing, with no substrate, metal film or field. Energies are static, with no zero-point or thermal terms, and with collinear spin and no spin–orbit coupling.", "search": "The learned potential PET-MAD-S 1.6 proposed the structures: it dropped the atom on up to ten spots of each face (or of one, where they're alike) and put it at 16 random places in the sheet, all within 2.5 Å of the defect's middle. The minima and tops given here were then relaxed in r²SCAN+rVV10, with every atom free and the cell fixed, the tops by a climbing elastic band. The atom was also dropped into the widest channel in r²SCAN+rVV10 itself. The path is the lowest over all those hops, which may be joined through copies by symmetry. Hops that looked far lower than the highest weren't climbed. No path was tried on which the atom stays behind in place of one of the sheet's, so a lower route may exist.", "lab_check": "The barriers are unchecked, as we found no measured one for a metal's passage through a known opening. Against related measurements, mostly on supported sheets or bulk crystals, r²SCAN+rVV10 missed two of our marks. Taking a top under the free atom's energy plus 0.3 eV as passable, it gave 4 of 5 reported outcomes (3 of them inferred with DFT's help), but not the only one that was blocked, Au at bilayer silica. For K on graphene it gave a binding 46% (0.46 eV) stronger, and a height just over 7% lower, than those on graphite, against marks of 25% and 7%. It met our marks on 6 bond lengths in graphene's holes (1.2% off on average; 4 are EXAFS fits of N-doped carbon powders) and on adatoms' sites and magnetism (5 of 6 right, but not Co's site).", "known_errors": "The search can miss a lower path or minimum. A second one, with other random starts and twice the effort, moved 5 of 58 random cases' barriers by over 0.1 eV: one down by 0.4 eV (53%), and four up by 8 to 14%. Another learned potential led DFT to a barrier over 0.1 eV lower in 2 of 27 (by 4 to 5%), and to such a deeper minimum in 1 of 28 (by 7% of its binding). Cells about twice as large moved 10 barriers by 0.05 eV on average (1.5% of their mean, but 45% of the smallest), and their binding energies by up to 7%, though the cases that depend most on the k-mesh weren't among them. In 4 cases VASP, on the same structures, differed by up to 0.02 eV in the barrier (at most 8%) and up to 0.13 eV in the binding energy (29% of that one).", "definitions": "A minimum counts if the guest has pulled none of the sheet's atoms from its place and lies within 3.3 Å of the defect's axis, or else only where no other was found. A landing is the lowest such one that an atom dropped from that side relaxed into, which can lie within the sheet, or at which the proposed paths stopped at over 2.2 Å from the middle on that side, if the way from there has the same top. A barrier is the path's top over that landing, so it leaves out the energy to get away again afterwards. The binding energy is the free atom's and the empty sheet's, less that of the deepest minimum that counts, which needn't lie on the path. A height is over the sheet's middle plane, as that lies about the atom. The solid metal is antiferromagnetic bcc Cr.", "empty_sheet": {"cell": "Mo26Se54", "unstrained_lattice_constant_A": 3.304, "faces_are_alike": true, "widest_straight_channel_radius_to_the_nuclei_A": 1.9, "cell_moment_muB": {"r²SCAN+rVV10": 4.0, "HSE06+rVV10": 4.0, "rev-vdW-DF2": 4.0, "RPBE": 4.0}, "highest_filled_and_lowest_empty_level_from_the_upper_vacuum_eV": {"r²SCAN+rVV10": [-5.33, -4.96], "HSE06+rVV10": [-5.62, -4.79]}, "about": "This is the lowest form that was found from starts near the plain cut. One whose atoms have hopped to other sites could be lower.", "largest_move_as_the_opening_relaxed_A": 0.11}, "free_atom_moment_muB": {"r²SCAN+rVV10": 6.0, "HSE06+rVV10": 6.0, "rev-vdW-DF2": 6.0, "RPBE": 6.0}, "outcome": "From above the atom relaxes as far as it does from below, so no barrier was found on the way in. What holds it back is the depth of its minimum. In r²SCAN+rVV10 the opening holds the atom 7.7 eV more tightly than the perfect sheet does, so getting away costs more than passing.", "energies": {"barrier_from_above_eV": {"r²SCAN+rVV10": 0.0}, "binding_energy_eV": {"r²SCAN+rVV10": 8.89, "HSE06+rVV10": 8.48, "rev-vdW-DF2": 9.49, "RPBE": 8.59}, "deepest_minimum_over_the_solid_metal_eV": {"r²SCAN+rVV10": -5.14}, "deepest_minimum_over_an_adatom_on_the_perfect_sheet_eV": {"r²SCAN+rVV10": -7.73, "HSE06+rVV10": -7.45, "rev-vdW-DF2": -8.35, "RPBE": -7.95}}, "agreement": {"binding_energy": "The 4 functionals span 1.01 eV (11% of r²SCAN+rVV10's value), and agree on the sign."}, "landing_from_above": {"height_A": 0.0, "nearest_neighbours_A": {"Se": [2.46, 2.46, 2.46, 2.46, 2.46, 2.46]}, "guest_hirshfeld_moment_muB": 1.65, "guest_bader_charge_e": 1.08, "largest_move_of_a_sheet_atom_A": 0.07, "cell_moment_muB": {"r²SCAN+rVV10": 0.0, "HSE06+rVV10": 0.0, "rev-vdW-DF2": 0.0, "RPBE": 0.0}, "highest_filled_and_lowest_empty_level_from_the_upper_vacuum_eV": {"r²SCAN+rVV10": [-5.54, -4.49], "HSE06+rVV10": [-5.76, -4.36]}}, "structures": {"about": "Cartesian positions in Å, from r²SCAN+rVV10, of the guest and of 24 of the sheet's atoms about its way.", "cell": [[14.866, 8.583, 0.0], [-14.866, 8.583, 0.0], [0.0, 0.0, 17.0]], "empty": ["Mo 3.31 0.01 0.00", "Se 4.94 -0.96 1.66", "Se 4.94 -0.96 -1.66", "Se -3.25 1.88 1.64", "Se -3.25 1.88 -1.64", "Se 1.57 -0.91 1.59", "Se 1.57 -0.91 -1.59", "Mo -1.61 2.92 0.00", "Se 0.03 1.91 1.59", "Se 0.03 1.91 -1.59", "Se -1.64 4.80 1.67", "Se -1.64 4.80 -1.67", "Mo 1.69 2.92 0.00", "Se 3.31 1.91 1.66", "Se 3.31 1.91 -1.66", "Mo -1.68 -2.93 0.00", "Se 0.00 -3.82 1.66", "Se 0.00 -3.82 -1.66", "Mo 1.65 -2.88 0.00", "Se 3.30 -3.80 1.66", "Se 3.30 -3.80 -1.66", "Mo -3.33 -0.07 0.00", "Se -1.64 -0.98 1.59", "Se -1.64 -0.98 -1.59"], "landing_from_above": ["Cr 0.00 0.00 0.00", "Mo 3.32 0.00 0.00", "Se 4.95 -0.96 1.66", "Se 4.95 -0.96 -1.66", "Se -3.30 1.91 1.66", "Se -3.31 1.91 -1.66", "Se 1.61 -0.93 1.61", "Se 1.61 -0.93 -1.61", "Mo -1.66 2.87 0.00", "Se 0.00 1.86 1.61", "Se 0.00 1.86 -1.61", "Se -1.65 4.77 1.66", "Se -1.65 4.77 -1.66", "Mo 1.66 2.87 0.00", "Se 3.30 1.91 1.66", "Se 3.31 1.91 -1.66", "Mo -1.65 -2.87 0.00", "Se 0.00 -3.82 1.66", "Se 0.00 -3.82 -1.66", "Mo 1.65 -2.87 0.00", "Se 3.30 -3.81 1.66", "Se 3.30 -3.81 -1.66", "Mo -3.32 0.00 0.00", "Se -1.61 -0.93 1.61", "Se -1.61 -0.93 -1.61"]}, "run_times": ["relaxation with r²SCAN+rVV10 in our DFT code (3 atoms): 7 s on 8 vCPUs (AMD EPYC).", "starting structures, relaxed by the learned potential PET-MAD-S 1.6 (80 atoms): 45 s on 4 vCPUs (AMD EPYC).", "r²SCAN+rVV10 relaxations in our DFT code, with searches for lower electronic states, 25 runs (80 to 81 atoms): 198 to 1,534 s each on 16 vCPUs (AMD EPYC, Intel Xeon).", "a search for resting places and paths, by the learned potential PET-MAD-S 1.6 (81 atoms): 116 s on 8 vCPUs (Intel Xeon).", "single points in our DFT code, with searches for lower electronic states, by r²SCAN+rVV10, rev-vdW-DF2, RPBE, 3 runs (1 to 81 atoms): 35 to 2,024 s each on 16 vCPUs (AMD EPYC, Intel Xeon).", "HSE06+rVV10 single point in our DFT code, started from r²SCAN+rVV10's, with searches for lower electronic states (81 atoms): 36 s on one H100.", "HSE06+rVV10 single point in our DFT code, started from r²SCAN+rVV10's, with searches for lower electronic states, 2 runs (1 to 80 atoms): 17 to 70 s each on one H200.", "r²SCAN+rVV10 relaxation of the solid metal in our DFT code (2 atoms): 10 s on 8 vCPUs (AMD EPYC)."]}